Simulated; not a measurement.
{"material": "amorphous Zn₀.₆Zr₀.₄O₁.₄ on 4H-SiC", "family": "amorphous insulators on GaN and silicon carbide", "design": {"channel": "4H-SiC", "host": "Zn", "guest": "Zr", "share": 0.4, "nitrogen": 0}, "what": "one periodic stack of amorphous Zn₀.₆Zr₀.₄O₁.₄ and 4H-SiC(0001), with two interfaces", "formula": "Zn27Zr18C120H24O75Si120", "method": "Quenched from the melt with the learned potential PET-MAD, and partly relaxed in r²SCAN with the channel's inner planes held. The barriers use this stack's line-up, HSE06 edges for the channel, and dielectric-dependent PBE0 edges for the vibrating glass. The channel is two mirrored halves, whose backs are capped with hydrogen and face each other across a gap.", "check_against_measurements": {"summary": "Barriers for holes were compared with 18 photoemission values from three groups, mostly of simple oxides on GaN. A change of insulator within one group's values was 0.63 eV off, against 1.03 eV for predicting no change, but among the metal oxides alone it was hardly better than predicting no change. Barriers for electrons failed the same check (1.6 eV off, no better than no change), and oxynitrides, the interface's own dipole and the other properties are unchecked.", "properties": {"barrier for holes": {"bar": "missed, with an error in a change of 0.63 eV, where 0.5 was allowed and predicting no change gives 1.03", "least_change_taken_as_resolved": "0.65 eV"}}, "failed": {"barrier for electrons": "an error in a change of 1.63 eV, against a bar of 0.50 and 1.60 for predicting no change"}}, "known_limit": "Against 12 measured cases on GaN and SiC, ten of this method's conduction edges were within about 0.8 eV, as often high as low. MgO's was about 3 eV too low, and that of an oxide of Al and Ti 1.5 eV too high. So a change in the barrier for electrons between insulators was no better than predicting none.", "caveats": ["By our own rule, a cell is partly crystallised if its cations' strongest Bragg peak is over half a perfect crystal's. Glassy ones have 0.15 to 0.4 of it, and some lie between.", "The hybrid's gaps of these glasses can miss those of real films by about 2 eV either way. Silica's is 9.9 eV against a measured 8.9 (Afanas'ev and Stesmans, 2000), and MgO's barriers on GaN are 2.3 eV for holes and 0.1 for electrons, against a measured 1.2 and 2.8 (Supardan and colleagues, 2019)."], "quench_ps": 14.4, "partly_crystallised": false, "strongest_bragg_peak_of_the_cations": 0.404, "barriers_ev": {"electrons": -0.615, "holes": 2.062}, "r2scan_gap_at_one_k_point_ev": 2.218, "largest_force_left_ev_angstrom": 0.039, "structure_from_learned_potential": {"lattice_angstrom": [[9.228, 5.328, 0.0], [-9.228, 5.328, 0.0], [0.0, 0.0, 45.738]], "sites_fractional": [["Si", 0.9999, 0.5019, 0.5987], ["Si", 0.1635, 0.8369, 0.5993], ["Si", 0.0026, 0.0052, 0.6012], ["Si", 0.1671, 0.3359, 0.5984], ["Si", 0.3336, 0.6707, 0.5989], ["Si", 0.3355, 0.1695, 0.5987], ["Si", 0.5024, 0.5063, 0.5985], ["Si", 0.6656, 0.838, 0.5998], ["Si", 0.4992, 0.0044, 0.5981], ["Si", 0.6693, 0.3386, 0.5994], ["Si", 0.8336, 0.6697, 0.5989], ["Si", 0.8346, 0.1695, 0.5985], ["C", 0.1666, 0.6701, 0.5859], ["C", 0.3325, 0.0022, 0.5849], ["C", 0.1681, 0.1687, 0.5854], ["C", 0.3347, 0.5042, 0.5855], ["C", 0.5002, 0.8372, 0.5851], ["C", 0.5022, 0.3381, 0.5858], ["C", 0.6672, 0.6722, 0.5855], ["C", 0.8345, 0.0022, 0.5864], ["C", 0.6677, 0.1708, 0.5855], ["C", 0.8339, 0.5031, 0.5849], ["C", 0.9988, 0.8377, 0.5859], ["C", 0.0003, 0.3351, 0.5849], ["Si", 0.1666, 0.6673, 0.5443], ["Si", 0.3329, 0.0002, 0.544], ["Si", 0.1665, 0.1664, 0.5443], ["Si", 0.3336, 0.5007, 0.5441], ["Si", 0.5, 0.8339, 0.544], ["Si", 0.5004, 0.3342, 0.5442], ["Si", 0.6667, 0.6678, 0.5442], ["Si", 0.8337, 0.0001, 0.5446], ["Si", 0.6669, 0.1676, 0.5441], ["Si", 0.8333, 0.5003, 0.544], ["Si", 0.9998, 0.8344, 0.5445], ["Si", 0.9999, 0.3334, 0.5439], ["C", 0.1667, 0.5, 0.5305], ["C", 0.3333, 0.8333, 0.5305], ["C", 0.1667, 1.0, 0.5305], ["C", 0.3333, 0.3333, 0.5305], ["C", 0.5, 0.6667, 0.5305], ["C", 0.5, 0.1667, 0.5305], ["C", 0.6667, 0.5, 0.5305], ["C", 0.8333, 0.8333, 0.5305], ["C", 0.6667, 1.0, 0.5305], ["C", 0.8333, 0.3333, 0.5305], ["C", 0.0, 0.6667, 0.5305], ["C", 0.0, 0.1667, 0.5305], ["Si", 0.1667, 0.5, 0.4891], ["Si", 0.3333, 0.8333, 0.4891], ["Si", 0.1667, 1.0, 0.4891], ["Si", 0.3333, 0.3333, 0.4891], ["Si", 0.5, 0.6667, 0.4891], ["Si", 0.5, 0.1667, 0.4891], ["Si", 0.6667, 0.5, 0.4891], ["Si", 0.8333, 0.8333, 0.4891], ["Si", 0.6667, 1.0, 0.4891], ["Si", 0.8333, 0.3333, 0.4891], ["Si", 0.0, 0.6667, 0.4891], ["Si", 0.0, 0.1667, 0.4891], ["C", 0.1667, 0.6667, 0.4753], ["C", 0.3333, 0.0, 0.4753], ["C", 0.1667, 0.1667, 0.4753], ["C", 0.3333, 0.5, 0.4753], ["C", 0.5, 0.8333, 0.4753], ["C", 0.5, 0.3333, 0.4753], ["C", 0.6667, 0.6667, 0.4753], ["C", 0.8333, 0.0, 0.4753], ["C", 0.6667, 0.1667, 0.4753], ["C", 0.8333, 0.5, 0.4753], ["C", 0.0, 0.8333, 0.4753], ["C", 0.0, 0.3333, 0.4753], ["Si", 0.1667, 0.6667, 0.434], ["Si", 0.3333, 0.0, 0.434], ["Si", 0.1667, 0.1667, 0.434], ["Si", 0.3333, 0.5, 0.434], ["Si", 0.5, 0.8333, 0.434], ["Si", 0.5, 0.3333, 0.434], ["Si", 0.6667, 0.6667, 0.434], ["Si", 0.8333, 0.0, 0.434], ["Si", 0.6667, 0.1667, 0.434], ["Si", 0.8333, 0.5, 0.434], ["Si", 0.0, 0.8333, 0.434], ["Si", 0.0, 0.3333, 0.434], ["C", 1.0, 0.5, 0.4204], ["C", 0.1667, 0.8333, 0.4204], ["C", 0.0, 0.0, 0.4204], ["C", 0.1667, 0.3333, 0.4204], ["C", 0.3333, 0.6667, 0.4204], ["C", 0.3333, 0.1667, 0.4204], ["C", 0.5, 0.5, 0.4204], ["C", 0.6667, 0.8333, 0.4204], ["C", 0.5, 1.0, 0.4204], ["C", 0.6667, 0.3333, 0.4204], ["C", 0.8333, 0.6667, 0.4204], ["C", 0.8333, 0.1667, 0.4204], ["Si", 1.0, 0.5, 0.379], ["Si", 0.1667, 0.8333, 0.379], ["Si", 0.0, 0.0, 0.379], ["Si", 0.1667, 0.3333, 0.379], ["Si", 0.3333, 0.6667, 0.379], ["Si", 0.3333, 0.1667, 0.379], ["Si", 0.5, 0.5, 0.379], ["Si", 0.6667, 0.8333, 0.379], ["Si", 0.5, 1.0, 0.379], ["Si", 0.6667, 0.3333, 0.379], ["Si", 0.8333, 0.6667, 0.379], ["Si", 0.8333, 0.1667, 0.379], ["C", 0.1667, 0.6667, 0.3652], ["C", 0.3333, 0.0, 0.3652], ["C", 0.1667, 0.1667, 0.3652], ["C", 0.3333, 0.5, 0.3652], ["C", 0.5, 0.8333, 0.3652], ["C", 0.5, 0.3333, 0.3652], ["C", 0.6667, 0.6667, 0.3652], ["C", 0.8333, 0.0, 0.3652], ["C", 0.6667, 0.1667, 0.3652], ["C", 0.8333, 0.5, 0.3652], ["C", 0.0, 0.8333, 0.3652], ["C", 0.0, 0.3333, 0.3652], ["H", 0.1667, 0.6667, 0.3418], ["H", 0.3333, 0.0, 0.3418], ["H", 0.1667, 0.1667, 0.3418], ["H", 0.3333, 0.5, 0.3418], ["H", 0.5, 0.8333, 0.3418], ["H", 0.5, 0.3333, 0.3418], ["H", 0.6667, 0.6667, 0.3418], ["H", 0.8333, 0.0, 0.3418], ["H", 0.6667, 0.1667, 0.3418], ["H", 0.8333, 0.5, 0.3418], ["H", 0.0, 0.8333, 0.3418], ["H", 0.0, 0.3333, 0.3418], ["Si", 0.0021, 0.4993, 0.9994], ["Si", 0.1674, 0.8313, 0.0007], ["Si", 0.0029, 0.0015, 0.0004], ["Si", 0.1699, 0.336, 0.9992], ["Si", 0.3356, 0.6655, 0.9996], ["Si", 0.335, 0.1665, 0.0005], ["Si", 0.5023, 0.4996, 0.9993], ["Si", 0.6722, 0.8347, 0.0012], ["Si", 0.4957, 0.0012, 0.9993], ["Si", 0.6688, 0.3321, 0.9992], ["Si", 0.8336, 0.6668, 0.9993], ["Si", 0.8343, 0.1666, 0.0004], ["C", 0.1681, 0.6649, 0.0135], ["C", 0.3317, 0.999, 0.0145], ["C", 0.1685, 0.1687, 0.0134], ["C", 0.3361, 0.5002, 0.0134], ["C", 0.5021, 0.8351, 0.0129], ["C", 0.5027, 0.3334, 0.0133], ["C", 0.6681, 0.666, 0.0138], ["C", 0.8366, 0.0016, 0.0143], ["C", 0.6657, 0.1655, 0.0132], ["C", 0.8349, 0.5004, 0.0129], ["C", 1.0, 0.8324, 0.0134], ["C", 0.002, 0.3339, 0.0136], ["Si", 0.1668, 0.6661, 0.0549], ["Si", 0.3331, 0.9998, 0.0553], ["Si", 0.1669, 0.1672, 0.0548], ["Si", 0.3338, 0.5, 0.0548], ["Si", 0.5002, 0.8337, 0.0547], ["Si", 0.5007, 0.3334, 0.0548], ["Si", 0.6668, 0.6662, 0.055], ["Si", 0.834, 0.0005, 0.0553], ["Si", 0.6662, 0.1665, 0.0547], ["Si", 0.8335, 0.5001, 0.0546], ["Si", 0.9997, 0.833, 0.0549], ["Si", 0.0006, 0.3337, 0.0548], ["C", 0.1667, 0.5, 0.0687], ["C", 0.3333, 0.8333, 0.0687], ["C", 0.1667, 1.0, 0.0687], ["C", 0.3333, 0.3333, 0.0687], ["C", 0.5, 0.6667, 0.0687], ["C", 0.5, 0.1667, 0.0687], ["C", 0.6667, 0.5, 0.0687], ["C", 0.8333, 0.8333, 0.0687], ["C", 0.6667, 1.0, 0.0687], ["C", 0.8333, 0.3333, 0.0687], ["C", 0.0, 0.6667, 0.0687], ["C", 0.0, 0.1667, 0.0687], ["Si", 0.1667, 0.5, 0.1101], ["Si", 0.3333, 0.8333, 0.1101], ["Si", 0.1667, 1.0, 0.1101], ["Si", 0.3333, 0.3333, 0.1101], ["Si", 0.5, 0.6667, 0.1101], ["Si", 0.5, 0.1667, 0.1101], ["Si", 0.6667, 0.5, 0.1101], ["Si", 0.8333, 0.8333, 0.1101], ["Si", 0.6667, 1.0, 0.1101], ["Si", 0.8333, 0.3333, 0.1101], ["Si", 0.0, 0.6667, 0.1101], ["Si", 0.0, 0.1667, 0.1101], ["C", 0.1667, 0.6667, 0.1239], ["C", 0.3333, 0.0, 0.1239], ["C", 0.1667, 0.1667, 0.1239], ["C", 0.3333, 0.5, 0.1239], ["C", 0.5, 0.8333, 0.1239], ["C", 0.5, 0.3333, 0.1239], ["C", 0.6667, 0.6667, 0.1239], ["C", 0.8333, 0.0, 0.1239], ["C", 0.6667, 0.1667, 0.1239], ["C", 0.8333, 0.5, 0.1239], ["C", 0.0, 0.8333, 0.1239], ["C", 0.0, 0.3333, 0.1239], ["Si", 0.1667, 0.6667, 0.1652], ["Si", 0.3333, 0.0, 0.1652], ["Si", 0.1667, 0.1667, 0.1652], ["Si", 0.3333, 0.5, 0.1652], ["Si", 0.5, 0.8333, 0.1652], ["Si", 0.5, 0.3333, 0.1652], ["Si", 0.6667, 0.6667, 0.1652], ["Si", 0.8333, 0.0, 0.1652], ["Si", 0.6667, 0.1667, 0.1652], ["Si", 0.8333, 0.5, 0.1652], ["Si", 0.0, 0.8333, 0.1652], ["Si", 0.0, 0.3333, 0.1652], ["C", 1.0, 0.5, 0.1788], ["C", 0.1667, 0.8333, 0.1788], ["C", 0.0, 0.0, 0.1788], ["C", 0.1667, 0.3333, 0.1788], ["C", 0.3333, 0.6667, 0.1788], ["C", 0.3333, 0.1667, 0.1788], ["C", 0.5, 0.5, 0.1788], ["C", 0.6667, 0.8333, 0.1788], ["C", 0.5, 1.0, 0.1788], ["C", 0.6667, 0.3333, 0.1788], ["C", 0.8333, 0.6667, 0.1788], ["C", 0.8333, 0.1667, 0.1788], ["Si", 1.0, 0.5, 0.2202], ["Si", 0.1667, 0.8333, 0.2202], ["Si", 0.0, 0.0, 0.2202], ["Si", 0.1667, 0.3333, 0.2202], ["Si", 0.3333, 0.6667, 0.2202], ["Si", 0.3333, 0.1667, 0.2202], ["Si", 0.5, 0.5, 0.2202], ["Si", 0.6667, 0.8333, 0.2202], ["Si", 0.5, 1.0, 0.2202], ["Si", 0.6667, 0.3333, 0.2202], ["Si", 0.8333, 0.6667, 0.2202], ["Si", 0.8333, 0.1667, 0.2202], ["C", 0.1667, 0.6667, 0.234], ["C", 0.3333, 0.0, 0.234], ["C", 0.1667, 0.1667, 0.234], ["C", 0.3333, 0.5, 0.234], ["C", 0.5, 0.8333, 0.234], ["C", 0.5, 0.3333, 0.234], ["C", 0.6667, 0.6667, 0.234], ["C", 0.8333, 0.0, 0.234], ["C", 0.6667, 0.1667, 0.234], ["C", 0.8333, 0.5, 0.234], ["C", 0.0, 0.8333, 0.234], ["C", 0.0, 0.3333, 0.234], ["H", 0.1667, 0.6667, 0.2574], ["H", 0.3333, 0.0, 0.2574], ["H", 0.1667, 0.1667, 0.2574], ["H", 0.3333, 0.5, 0.2574], ["H", 0.5, 0.8333, 0.2574], ["H", 0.5, 0.3333, 0.2574], ["H", 0.6667, 0.6667, 0.2574], ["H", 0.8333, 0.0, 0.2574], ["H", 0.6667, 0.1667, 0.2574], ["H", 0.8333, 0.5, 0.2574], ["H", 0.0, 0.8333, 0.2574], ["H", 0.0, 0.3333, 0.2574], ["O", 0.7393, 0.0822, 0.8515], ["O", 0.8251, 0.4846, 0.6867], ["O", 0.1684, 0.9126, 0.8583], ["Zr", 0.028, 0.3382, 0.7671], ["Zn", 0.7482, 0.5435, 0.877], ["Zr", 0.6246, 0.1077, 0.8184], ["O", 0.7664, 0.3277, 0.8165], ["O", 0.235, 0.6793, 0.8464], ["Zn", 0.3201, 0.8403, 0.6532], ["O", 0.9902, 0.4881, 0.6339], ["O", 0.3799, 0.9491, 0.9049], ["O", 0.8334, 0.8228, 0.8073], ["Zn", 0.642, 0.4113, 0.8188], ["Zn", 0.9642, 0.6283, 0.7116], ["O", 0.1592, 0.6258, 0.908], ["O", 0.3433, 0.6668, 0.9638], ["O", 0.5103, 0.5364, 0.7372], ["Zn", 0.0912, 0.18, 0.9376], ["Zr", 0.5736, 0.9825, 0.8853], ["O", 0.3355, 0.1583, 0.965], ["O", 0.9166, 0.0244, 0.9098], ["O", 0.035, 0.351, 0.8525], ["O", 0.5576, 0.3899, 0.8971], ["O", 0.6865, 0.8394, 0.9653], ["Zn", 0.6538, 0.0072, 0.6568], ["O", 0.205, 0.9037, 0.7453], ["O", 0.3378, 0.4996, 0.8982], ["Zn", 0.225, 0.5136, 0.9353], ["Zn", 0.9614, 0.465, 0.831], ["Zn", 0.1606, 0.4812, 0.7012], ["O", 0.5079, 0.5149, 0.6352], ["O", 0.0127, 0.0173, 0.6372], ["O", 0.4969, 0.0751, 0.8541], ["Zr", 0.2733, 0.9966, 0.9365], ["O", 0.1767, 0.3448, 0.9633], ["O", 0.8354, 0.1741, 0.9649], ["Zn", 0.3316, 0.3373, 0.6542], ["Zn", 0.688, 0.172, 0.7246], ["Zn", 0.0174, 0.7806, 0.7632], ["O", 0.3582, 0.7459, 0.7541], ["O", 0.6811, 0.3375, 0.9627], ["O", 0.8488, 0.2822, 0.7475], ["Zn", 0.5636, 0.8972, 0.7599], ["Zr", 0.3262, 0.8529, 0.718], ["Zn", 0.699, 0.7098, 0.7299], ["O", 0.0928, 0.5044, 0.7943], ["O", 0.6234, 0.5604, 0.8353], ["O", 0.3442, 0.1729, 0.6347], ["O", 0.8278, 0.6694, 0.9626], ["Zr", 0.3603, 0.3496, 0.7161], ["O", 0.319, 0.979, 0.6839], ["O", 0.5026, 0.0416, 0.7433], ["O", 0.4249, 0.6458, 0.8007], ["Zr", 0.3314, 0.0992, 0.8378], ["Zr", 0.8593, 0.342, 0.6631], ["O", 0.9879, 0.0384, 0.8538], ["O", 0.5926, 0.8487, 0.9134], ["Zn", 0.1846, 0.5104, 0.8756], ["O", 0.657, 0.9516, 0.7992], ["O", 0.8357, 0.4878, 0.9154], ["O", 0.3502, 0.226, 0.7486], ["O", 0.5029, 0.3465, 0.685], ["Zr", 0.8571, 0.3192, 0.9344], ["Zr", 0.8371, 0.8485, 0.935], ["O", 0.3384, 0.4991, 0.6852], ["Zn", 0.5289, 0.6643, 0.8937], ["Zr", 0.6852, 0.5237, 0.6643], ["Zr", 0.6139, 0.7363, 0.8226], ["Zn", 0.04, 0.1857, 0.6621], ["O", 0.7381, 0.1612, 0.9035], ["O", 0.4916, 0.2145, 0.8049], ["O", 0.1705, 0.3375, 0.6336], ["O", 0.9954, 0.3103, 0.6863], ["O", 0.2017, 0.1914, 0.6859], ["Zr", 0.4922, 0.6823, 0.6664], ["Zr", 0.9181, 0.1682, 0.877], ["O", 0.2014, 0.4083, 0.7399], ["Zr", 0.9932, 0.8114, 0.8294], ["O", 0.7162, 0.6725, 0.9076], ["O", 0.4742, 0.9953, 0.9635], ["O", 0.1608, 0.8451, 0.6348], ["Zn", 0.5064, 0.8441, 0.9492], ["O", 0.7297, 0.8902, 0.7458], ["O", 0.6685, 0.162, 0.6831], ["O", 0.674, 0.3438, 0.6357], ["O", 0.1514, 0.6579, 0.7054], ["O", 0.9071, 0.615, 0.8488], ["O", 0.229, 0.1441, 0.9118], ["O", 0.0445, 0.8494, 0.9182], ["O", 0.0014, 0.0003, 0.9644], ["Zn", 0.1766, 0.0156, 0.6606], ["O", 0.3915, 0.9404, 0.8031], ["O", 0.1674, 0.8274, 0.9648], ["O", 0.6597, 0.6729, 0.6857], ["O", 0.0784, 0.7455, 0.7991], ["O", 0.2929, 0.2536, 0.8493], ["Zn", 0.3551, 0.3278, 0.89], ["O", 0.4962, 0.0082, 0.6341], ["Zr", 0.2687, 0.7147, 0.8044], ["Zn", 0.2184, 0.7847, 0.8814], ["Zn", 0.025, 0.6593, 0.9336], ["Zr", 0.3473, 0.0709, 0.7708], ["O", 0.342, 0.6807, 0.6349], ["Zn", 0.3875, 0.5803, 0.7589], ["Zr", 0.6504, 0.479, 0.9353], ["O", 0.875, 0.6994, 0.7357], ["O", 0.0011, 0.4956, 0.9632], ["O", 0.0027, 0.1688, 0.7901], ["O", 0.187, 0.0367, 0.8038], ["O", 0.8312, 0.1679, 0.6348], ["O", 0.4726, 0.8327, 0.6884], ["Zn", 0.4886, 0.1644, 0.6666], ["Zn", 0.1123, 0.1802, 0.8245], ["O", 0.5601, 0.7958, 0.8584], ["Zn", 0.0739, 0.9927, 0.8874], ["Zn", 0.8444, 0.9767, 0.7803], ["O", 0.6516, 0.8406, 0.636], ["O", 0.8205, 0.6576, 0.6341], ["O", 0.5152, 0.4965, 0.9636], ["O", 0.0221, 0.3137, 0.913]]}, "structure_after_r2scan": {"lattice_angstrom": [[9.228, 5.328, 0.0], [-9.228, 5.328, 0.0], [0.0, 0.0, 45.738]], "sites_fractional": [["Si", 0.9986, 0.4991, 0.5989], ["Si", 0.1619, 0.8339, 0.5992], ["Si", 0.0008, 0.0022, 0.6011], ["Si", 0.1656, 0.3333, 0.5986], ["Si", 0.3323, 0.6676, 0.5989], ["Si", 0.334, 0.1665, 0.5986], ["Si", 0.5009, 0.5031, 0.5984], ["Si", 0.6643, 0.8349, 0.5998], ["Si", 0.4976, 0.0014, 0.5981], ["Si", 0.6678, 0.3354, 0.5991], ["Si", 0.8323, 0.6667, 0.5991], ["Si", 0.8329, 0.1665, 0.5984], ["C", 0.1654, 0.6674, 0.586], ["C", 0.3312, 0.9996, 0.585], ["C", 0.1668, 0.1666, 0.5855], ["C", 0.3333, 0.5014, 0.5856], ["C", 0.499, 0.8347, 0.5852], ["C", 0.5008, 0.3354, 0.5858], ["C", 0.6662, 0.6694, 0.5857], ["C", 0.833, 0.9997, 0.5864], ["C", 0.6662, 0.1679, 0.5855], ["C", 0.8331, 0.5008, 0.5851], ["C", 0.9973, 0.8349, 0.586], ["C", 0.9991, 0.3328, 0.585], ["Si", 0.1663, 0.6668, 0.5444], ["Si", 0.3326, 0.9997, 0.544], ["Si", 0.1663, 0.166, 0.5443], ["Si", 0.3334, 0.5003, 0.5441], ["Si", 0.4998, 0.8334, 0.5441], ["Si", 0.5002, 0.3337, 0.5442], ["Si", 0.6666, 0.6674, 0.5442], ["Si", 0.8335, 0.9995, 0.5445], ["Si", 0.6667, 0.1671, 0.5441], ["Si", 0.8332, 0.5, 0.5441], ["Si", 0.9995, 0.8339, 0.5445], ["Si", 0.9997, 0.333, 0.544], ["C", 0.1667, 0.5, 0.5305], ["C", 0.3333, 0.8333, 0.5305], ["C", 0.1667, 1.0, 0.5305], ["C", 0.3333, 0.3333, 0.5305], ["C", 0.5, 0.6667, 0.5305], ["C", 0.5, 0.1667, 0.5305], ["C", 0.6667, 0.5, 0.5305], ["C", 0.8333, 0.8333, 0.5305], ["C", 0.6667, 1.0, 0.5305], ["C", 0.8333, 0.3333, 0.5305], ["C", 0.0, 0.6667, 0.5305], ["C", 0.0, 0.1667, 0.5305], ["Si", 0.1667, 0.5, 0.4891], ["Si", 0.3333, 0.8333, 0.4891], ["Si", 0.1667, 1.0, 0.4891], ["Si", 0.3333, 0.3333, 0.4891], ["Si", 0.5, 0.6667, 0.4891], ["Si", 0.5, 0.1667, 0.4891], ["Si", 0.6667, 0.5, 0.4891], ["Si", 0.8333, 0.8333, 0.4891], ["Si", 0.6667, 1.0, 0.4891], ["Si", 0.8333, 0.3333, 0.4891], ["Si", 0.0, 0.6667, 0.4891], ["Si", 0.0, 0.1667, 0.4891], ["C", 0.1667, 0.6667, 0.4753], ["C", 0.3333, 0.0, 0.4753], ["C", 0.1667, 0.1667, 0.4753], ["C", 0.3333, 0.5, 0.4753], ["C", 0.5, 0.8333, 0.4753], ["C", 0.5, 0.3333, 0.4753], ["C", 0.6667, 0.6667, 0.4753], ["C", 0.8333, 0.0, 0.4753], ["C", 0.6667, 0.1667, 0.4753], ["C", 0.8333, 0.5, 0.4753], ["C", 0.0, 0.8333, 0.4753], ["C", 0.0, 0.3333, 0.4753], ["Si", 0.1667, 0.6667, 0.434], ["Si", 0.3333, 0.0, 0.434], ["Si", 0.1667, 0.1667, 0.434], ["Si", 0.3333, 0.5, 0.434], ["Si", 0.5, 0.8333, 0.434], ["Si", 0.5, 0.3333, 0.434], ["Si", 0.6667, 0.6667, 0.434], ["Si", 0.8333, 0.0, 0.434], ["Si", 0.6667, 0.1667, 0.434], ["Si", 0.8333, 0.5, 0.434], ["Si", 0.0, 0.8333, 0.434], ["Si", 0.0, 0.3333, 0.434], ["C", 1.0, 0.5, 0.4204], ["C", 0.1667, 0.8333, 0.4204], ["C", 0.0, 0.0, 0.4204], ["C", 0.1667, 0.3333, 0.4204], ["C", 0.3333, 0.6667, 0.4204], ["C", 0.3333, 0.1667, 0.4204], ["C", 0.5, 0.5, 0.4204], ["C", 0.6667, 0.8333, 0.4204], ["C", 0.5, 1.0, 0.4204], ["C", 0.6667, 0.3333, 0.4204], ["C", 0.8333, 0.6667, 0.4204], ["C", 0.8333, 0.1667, 0.4204], ["Si", 1.0, 0.5, 0.379], ["Si", 0.1667, 0.8333, 0.379], ["Si", 0.0, 0.0, 0.379], ["Si", 0.1667, 0.3333, 0.379], ["Si", 0.3333, 0.6667, 0.379], ["Si", 0.3333, 0.1667, 0.379], ["Si", 0.5, 0.5, 0.379], ["Si", 0.6667, 0.8333, 0.379], ["Si", 0.5, 1.0, 0.379], ["Si", 0.6667, 0.3333, 0.379], ["Si", 0.8333, 0.6667, 0.379], ["Si", 0.8333, 0.1667, 0.379], ["C", 0.1667, 0.6667, 0.3652], ["C", 0.3333, 0.0, 0.3652], ["C", 0.1667, 0.1667, 0.3652], ["C", 0.3333, 0.5, 0.3652], ["C", 0.5, 0.8333, 0.3652], ["C", 0.5, 0.3333, 0.3652], ["C", 0.6667, 0.6667, 0.3652], ["C", 0.8333, 0.0, 0.3652], ["C", 0.6667, 0.1667, 0.3652], ["C", 0.8333, 0.5, 0.3652], ["C", 0.0, 0.8333, 0.3652], ["C", 0.0, 0.3333, 0.3652], ["H", 0.1667, 0.6667, 0.3418], ["H", 0.3333, 0.0, 0.3418], ["H", 0.1667, 0.1667, 0.3418], ["H", 0.3333, 0.5, 0.3418], ["H", 0.5, 0.8333, 0.3418], ["H", 0.5, 0.3333, 0.3418], ["H", 0.6667, 0.6667, 0.3418], ["H", 0.8333, 0.0, 0.3418], ["H", 0.6667, 0.1667, 0.3418], ["H", 0.8333, 0.5, 0.3418], ["H", 0.0, 0.8333, 0.3418], ["H", 0.0, 0.3333, 0.3418], ["Si", 0.001, 0.4978, 0.9996], ["Si", 0.1665, 0.83, 0.0009], ["Si", 0.0014, 0.0, 0.0005], ["Si", 0.1688, 0.3342, 0.9994], ["Si", 0.3346, 0.664, 0.9998], ["Si", 0.3336, 0.1646, 0.0005], ["Si", 0.5011, 0.4982, 0.9997], ["Si", 0.6711, 0.8334, 0.0014], ["Si", 0.4951, 0.0, 0.9995], ["Si", 0.6679, 0.3309, 0.9996], ["Si", 0.8325, 0.6654, 0.9996], ["Si", 0.8334, 0.1655, 0.0006], ["C", 0.1673, 0.6638, 0.0135], ["C", 0.3311, 0.9979, 0.0146], ["C", 0.1676, 0.1671, 0.0134], ["C", 0.335, 0.4988, 0.0135], ["C", 0.5014, 0.8339, 0.013], ["C", 0.5014, 0.3318, 0.0133], ["C", 0.667, 0.6649, 0.014], ["C", 0.8355, 0.0006, 0.0143], ["C", 0.6651, 0.1645, 0.0134], ["C", 0.8341, 0.4994, 0.013], ["C", 0.9993, 0.8314, 0.0135], ["C", 0.0012, 0.3327, 0.0137], ["Si", 0.1666, 0.6658, 0.0549], ["Si", 0.333, 0.9996, 0.0553], ["Si", 0.1666, 0.1669, 0.0548], ["Si", 0.3336, 0.4996, 0.0548], ["Si", 0.5001, 0.8335, 0.0547], ["Si", 0.5003, 0.333, 0.0548], ["Si", 0.6666, 0.666, 0.0551], ["Si", 0.8339, 0.0004, 0.0553], ["Si", 0.6659, 0.1662, 0.0548], ["Si", 0.8334, 0.5, 0.0547], ["Si", 0.9995, 0.8328, 0.0549], ["Si", 0.0004, 0.3334, 0.0548], ["C", 0.1667, 0.5, 0.0687], ["C", 0.3333, 0.8333, 0.0687], ["C", 0.1667, 1.0, 0.0687], ["C", 0.3333, 0.3333, 0.0687], ["C", 0.5, 0.6667, 0.0687], ["C", 0.5, 0.1667, 0.0687], ["C", 0.6667, 0.5, 0.0687], ["C", 0.8333, 0.8333, 0.0687], ["C", 0.6667, 1.0, 0.0687], ["C", 0.8333, 0.3333, 0.0687], ["C", 0.0, 0.6667, 0.0687], ["C", 0.0, 0.1667, 0.0687], ["Si", 0.1667, 0.5, 0.1101], ["Si", 0.3333, 0.8333, 0.1101], ["Si", 0.1667, 1.0, 0.1101], ["Si", 0.3333, 0.3333, 0.1101], ["Si", 0.5, 0.6667, 0.1101], ["Si", 0.5, 0.1667, 0.1101], ["Si", 0.6667, 0.5, 0.1101], ["Si", 0.8333, 0.8333, 0.1101], ["Si", 0.6667, 1.0, 0.1101], ["Si", 0.8333, 0.3333, 0.1101], ["Si", 0.0, 0.6667, 0.1101], ["Si", 0.0, 0.1667, 0.1101], ["C", 0.1667, 0.6667, 0.1239], ["C", 0.3333, 0.0, 0.1239], ["C", 0.1667, 0.1667, 0.1239], ["C", 0.3333, 0.5, 0.1239], ["C", 0.5, 0.8333, 0.1239], ["C", 0.5, 0.3333, 0.1239], ["C", 0.6667, 0.6667, 0.1239], ["C", 0.8333, 0.0, 0.1239], ["C", 0.6667, 0.1667, 0.1239], ["C", 0.8333, 0.5, 0.1239], ["C", 0.0, 0.8333, 0.1239], ["C", 0.0, 0.3333, 0.1239], ["Si", 0.1667, 0.6667, 0.1652], ["Si", 0.3333, 0.0, 0.1652], ["Si", 0.1667, 0.1667, 0.1652], ["Si", 0.3333, 0.5, 0.1652], ["Si", 0.5, 0.8333, 0.1652], ["Si", 0.5, 0.3333, 0.1652], ["Si", 0.6667, 0.6667, 0.1652], ["Si", 0.8333, 0.0, 0.1652], ["Si", 0.6667, 0.1667, 0.1652], ["Si", 0.8333, 0.5, 0.1652], ["Si", 0.0, 0.8333, 0.1652], ["Si", 0.0, 0.3333, 0.1652], ["C", 1.0, 0.5, 0.1788], ["C", 0.1667, 0.8333, 0.1788], ["C", 0.0, 0.0, 0.1788], ["C", 0.1667, 0.3333, 0.1788], ["C", 0.3333, 0.6667, 0.1788], ["C", 0.3333, 0.1667, 0.1788], ["C", 0.5, 0.5, 0.1788], ["C", 0.6667, 0.8333, 0.1788], ["C", 0.5, 1.0, 0.1788], ["C", 0.6667, 0.3333, 0.1788], ["C", 0.8333, 0.6667, 0.1788], ["C", 0.8333, 0.1667, 0.1788], ["Si", 1.0, 0.5, 0.2202], ["Si", 0.1667, 0.8333, 0.2202], ["Si", 0.0, 0.0, 0.2202], ["Si", 0.1667, 0.3333, 0.2202], ["Si", 0.3333, 0.6667, 0.2202], ["Si", 0.3333, 0.1667, 0.2202], ["Si", 0.5, 0.5, 0.2202], ["Si", 0.6667, 0.8333, 0.2202], ["Si", 0.5, 1.0, 0.2202], ["Si", 0.6667, 0.3333, 0.2202], ["Si", 0.8333, 0.6667, 0.2202], ["Si", 0.8333, 0.1667, 0.2202], ["C", 0.1667, 0.6667, 0.234], ["C", 0.3333, 0.0, 0.234], ["C", 0.1667, 0.1667, 0.234], ["C", 0.3333, 0.5, 0.234], ["C", 0.5, 0.8333, 0.234], ["C", 0.5, 0.3333, 0.234], ["C", 0.6667, 0.6667, 0.234], ["C", 0.8333, 0.0, 0.234], ["C", 0.6667, 0.1667, 0.234], ["C", 0.8333, 0.5, 0.234], ["C", 0.0, 0.8333, 0.234], ["C", 0.0, 0.3333, 0.234], ["H", 0.1667, 0.6667, 0.2574], ["H", 0.3333, 0.0, 0.2574], ["H", 0.1667, 0.1667, 0.2574], ["H", 0.3333, 0.5, 0.2574], ["H", 0.5, 0.8333, 0.2574], ["H", 0.5, 0.3333, 0.2574], ["H", 0.6667, 0.6667, 0.2574], ["H", 0.8333, 0.0, 0.2574], ["H", 0.6667, 0.1667, 0.2574], ["H", 0.8333, 0.5, 0.2574], ["H", 0.0, 0.8333, 0.2574], ["H", 0.0, 0.3333, 0.2574], ["O", 0.7335, 0.0719, 0.8517], ["O", 0.8195, 0.4756, 0.6868], ["O", 0.1577, 0.8983, 0.8587], ["Zr", 0.0218, 0.3239, 0.7667], ["Zn", 0.7433, 0.5305, 0.8778], ["Zr", 0.619, 0.0946, 0.8184], ["O", 0.7567, 0.3143, 0.817], ["O", 0.2278, 0.6678, 0.8464], ["Zn", 0.3163, 0.8325, 0.6529], ["O", 0.9883, 0.4837, 0.6343], ["O", 0.3752, 0.9408, 0.9049], ["O", 0.8263, 0.8093, 0.8081], ["Zn", 0.6294, 0.3952, 0.8187], ["Zn", 0.9658, 0.6249, 0.7096], ["O", 0.156, 0.6178, 0.9087], ["O", 0.3429, 0.6647, 0.964], ["O", 0.5063, 0.5205, 0.7382], ["Zn", 0.0894, 0.1764, 0.9377], ["Zr", 0.5709, 0.9768, 0.886], ["O", 0.3324, 0.1541, 0.965], ["O", 0.9117, 0.0169, 0.9095], ["O", 0.0268, 0.345, 0.8533], ["O", 0.5542, 0.3819, 0.8979], ["O", 0.6847, 0.837, 0.9655], ["Zn", 0.6517, 0.0005, 0.6567], ["O", 0.1997, 0.8889, 0.7454], ["O", 0.334, 0.4914, 0.8983], ["Zn", 0.2261, 0.5099, 0.936], ["Zn", 0.9524, 0.4521, 0.8306], ["Zn", 0.1589, 0.4704, 0.7008], ["O", 0.5054, 0.5092, 0.6353], ["O", 0.0093, 0.0116, 0.6372], ["O", 0.4913, 0.0636, 0.854], ["Zr", 0.2708, 0.9924, 0.9367], ["O", 0.1756, 0.3415, 0.9635], ["O", 0.834, 0.1717, 0.9651], ["Zn", 0.3278, 0.3307, 0.654], ["Zn", 0.6812, 0.1619, 0.7243], ["Zn", 0.0118, 0.7643, 0.7627], ["O", 0.3536, 0.7338, 0.754], ["O", 0.6793, 0.3351, 0.9631], ["O", 0.8385, 0.2641, 0.7486], ["Zn", 0.5586, 0.883, 0.7598], ["Zr", 0.3239, 0.8436, 0.7176], ["Zn", 0.6937, 0.6942, 0.7294], ["O", 0.0854, 0.489, 0.7943], ["O", 0.6147, 0.5459, 0.8353], ["O", 0.3419, 0.1679, 0.6348], ["O", 0.8257, 0.6663, 0.9628], ["Zr", 0.3567, 0.3366, 0.7159], ["O", 0.3156, 0.9699, 0.6842], ["O", 0.4971, 0.0288, 0.7439], ["O", 0.4157, 0.6297, 0.8008], ["Zr", 0.3239, 0.0811, 0.8379], ["Zr", 0.8571, 0.3358, 0.6627], ["O", 0.9842, 0.0325, 0.854], ["O", 0.5875, 0.8411, 0.9135], ["Zn", 0.1776, 0.5007, 0.8765], ["O", 0.6488, 0.9366, 0.7993], ["O", 0.8329, 0.4833, 0.9156], ["O", 0.3396, 0.2107, 0.7487], ["O", 0.4991, 0.3363, 0.6849], ["Zr", 0.8554, 0.3149, 0.9347], ["Zr", 0.8336, 0.844, 0.9355], ["O", 0.3388, 0.4918, 0.6856], ["Zn", 0.5252, 0.656, 0.8939], ["Zr", 0.6821, 0.516, 0.6637], ["Zr", 0.6051, 0.7219, 0.8229], ["Zn", 0.0356, 0.1785, 0.6617], ["O", 0.7346, 0.156, 0.9038], ["O", 0.4834, 0.1986, 0.8047], ["O", 0.1679, 0.3339, 0.634], ["O", 0.9892, 0.301, 0.6868], ["O", 0.1966, 0.1832, 0.6859], ["Zr", 0.4905, 0.6752, 0.6661], ["Zr", 0.9143, 0.1609, 0.8769], ["O", 0.1962, 0.396, 0.7397], ["Zr", 0.9858, 0.795, 0.8291], ["O", 0.7124, 0.6663, 0.9079], ["O", 0.4736, 0.9935, 0.9637], ["O", 0.1581, 0.8394, 0.6349], ["Zn", 0.5051, 0.8424, 0.9495], ["O", 0.7231, 0.8723, 0.7464], ["O", 0.6649, 0.1549, 0.683], ["O", 0.6715, 0.3381, 0.6357], ["O", 0.1512, 0.649, 0.7044], ["O", 0.8983, 0.6009, 0.8488], ["O", 0.2243, 0.1372, 0.9116], ["O", 0.0425, 0.8442, 0.9188], ["O", 0.9982, 0.9973, 0.9644], ["Zn", 0.1732, 0.0083, 0.6601], ["O", 0.3814, 0.9255, 0.8039], ["O", 0.1661, 0.8251, 0.965], ["O", 0.656, 0.6639, 0.6858], ["O", 0.0692, 0.728, 0.7988], ["O", 0.2895, 0.2385, 0.8491], ["Zn", 0.3519, 0.3196, 0.8896], ["O", 0.4936, 0.0026, 0.6343], ["Zr", 0.2618, 0.6997, 0.8045], ["Zn", 0.2148, 0.7755, 0.8818], ["Zn", 0.0214, 0.6545, 0.9339], ["Zr", 0.3411, 0.0575, 0.7706], ["O", 0.3402, 0.6747, 0.6351], ["Zn", 0.381, 0.5663, 0.7587], ["Zr", 0.6472, 0.475, 0.9361], ["O", 0.8737, 0.6899, 0.7345], ["O", 0.9989, 0.4923, 0.9633], ["O", 0.9972, 0.1552, 0.7897], ["O", 0.1781, 0.0197, 0.8038], ["O", 0.8283, 0.163, 0.6348], ["O", 0.4728, 0.8257, 0.6886], ["Zn", 0.4857, 0.1559, 0.6657], ["Zn", 0.1083, 0.1607, 0.8234], ["O", 0.5542, 0.7839, 0.8585], ["Zn", 0.0684, 0.9843, 0.8876], ["Zn", 0.8381, 0.9625, 0.7806], ["O", 0.6493, 0.8342, 0.6361], ["O", 0.8183, 0.6526, 0.6344], ["O", 0.5139, 0.4949, 0.9639], ["O", 0.0189, 0.3054, 0.9132]]}, "definitions": "The barrier for holes is the channel's valence edge less the insulator's, and that for electrons is the insulator's conduction edge less the channel's. By our own rule, the glass's valence edge passes over one filled level for every 20 anions, which in oxides usually puts it 0.2 to 0.7 eV under the highest, and with nitrogen can put it further. Its conduction edge passes over up to as many empty levels that are spread over fewer than ten atoms.", "run_times": ["r²SCAN and HSE06 on the channel's crystal (8 atoms): 8 s on 16 vCPUs (Intel Xeon).", "melt, quench and vibrations of the glass with PET-MAD, 6 runs (120 atoms): 1,782 to 2,508 s each on 4 vCPUs (AMD EPYC).", "r²SCAN relaxation of the glass in the DFT code, 6 runs (120 atoms): 256 to 1,045 s each on 16 vCPUs (Intel Xeon).", "levels of the glass in the DFT code, once with HSE06 and twice with dielectric-dependent PBE0, 6 runs (120 atoms): 547 to 1,359 s each on 16 vCPUs (Intel Xeon).", "melt and quench of the insulator on the channel with PET-MAD, 10 runs (288 atoms): 636 to 2,735 s each on 16 vCPUs (AMD EPYC, Intel Xeon).", "r²SCAN relaxation of the stack in the DFT code, 10 runs (384 atoms): 266 to 591 s each on 16 vCPUs (Intel Xeon)."]}